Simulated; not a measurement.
{"formula": "AuInAl", "space_group": "P4/nmm", "property": "Mössbauer parameters", "of": {"nucleus": "197Au"}, "method": {"name": "r²SCAN", "program": "dft", "known_error": "Those of linear gold(I) were 11 to 38% too small, and those of square-planar gold(III) up to 1.9 mm/s off, most of all where the measured one is near zero."}, "notes": ["Spin–orbit coupling is left out, which can move the gradients at and beside Au and In. In our tests it moved some heavy elements' by next to nothing, and Bi's in Bi₂Se₃ by over half.", "The line was fitted to shifts from −1.47 to +2.45 mm/s, so one outside that range may be further off."], "caution": "Some of these results are doubtful; see the notes after them.", "values": {"sites": {"Au": {"isomer_shift_mm_per_s": null, "quadrupole_splitting_mm_per_s": 0.07}}}, "structure": {"origin_choice": 2, "cell": {"a": 4.422, "c": 6.325}, "sites": [["Au", "2c", 0.25, 0.25, 0.2855], ["In", "2a", 0.75, 0.25, 0], ["Al", "2b", 0.75, 0.25, 0.5]], "relaxed_in": "r²SCAN", "starting_structure": "a calculated one from the Open Quantum Materials Database"}, "ground_state": {"method": "r²SCAN", "program": "dft", "energy_above_hull_meV_per_atom": 22, "magnetic_order": "none"}, "notes_on_the_results": {"notes": ["The parameters are for atoms at rest. Velocities are for the γ ray of 77.3 keV. The splitting has the sign of eQVzz, for the ground level's tabulated quadrupole moment Q of +547 mb (Stone, IAEA, INDC(NDS)-0833, 2021).", "At Au the isomer shift comes out as +5.04 mm/s.", "At Au, a coarser mesh of k-points changes the quadrupole splitting by 0.07 mm/s.", "So its gradient, in 10²¹ V/m², isn't given as a value: Vzz = +0.69 along c and η = 0.", "By Löwdin's projections in the DFT code, Au's d orbitals hold 9.54 electrons, and dxy + dx²−y² − (dxz + dyz)/2 − dz² is 0.00, with z along the axis of Vzz. These counts move charge from anions to cations, so they compare only between sites with like neighbours, and to about 0.03 electron. A positive imbalance makes Vzz more positive, but uneven p orbitals, which aren't counted, often outweigh it.", "The isomer shift is against a source in Pt, from the density at the nucleus by a straight line that is fitted to the measured shifts of 12 sites. It misses those by nearly a fifth of their range, so the shift isn't given as a value."]}, "run_times": {"this_property": ["r²SCAN single point with electric field gradients (6 atoms, 3,042 k-points): 79 s on 4 vCPUs (Intel Xeon).", "r²SCAN single point with electric field gradients on a coarser k-mesh as a check (6 atoms, 1,400 k-points): 15 s on 4 vCPUs (Intel Xeon).", "r²SCAN single point (6 atoms, 720 k-points): 15 s on 4 vCPUs (AMD EPYC).", "Together these used 7.3 vCPU-minutes."]}}